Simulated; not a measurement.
{"series": "Ions by the loss of X from Ga(PH3)X3, in the gas", "what_changes": "the ligand X", "about": "These values are gathered from the members' own records, and the series may have further members that aren't given here. A pair of members is compared in the methods that have both. The methods disagree on it if two put it in opposite orders, each by more than any stated margin, and it's otherwise too close to tell if one is within that margin. Signs are counted likewise. A percentage is null where the mean size is within the margin. Agreement between methods doesn't show that they're right.", "quantities": [{"quantity": "the threshold at 0 K of dissociative attachment, with the electron on what is lost, in eV"}, {"quantity": "the threshold at 0 K of dissociative ionisation, in eV", "methods_and_checks": ["A threshold is the least energy that an electron has to bring for the parts at rest, with no barrier or resonance calculated, and a negative one means that the step gives out energy. Single points in PySCF, in a triple-zeta basis with diffuse functions (quadruple zeta for CCSD(T)), on ωB97X-D3(BJ) structures, with a shared spin–orbit shift and, unless the value is vertical, zero-point energy. A member may never have been made. Each ion has the lowest form that any start reached. Other isomers weren't searched for, and may lie lower. The check that follows covers only the members that are marked as within it. On 16 measured thresholds of dissociative ionisation (of halomethanes, three hydrides and three carbonyls), ωB97M-V is off by a mean of 0.25 eV (2.1%), which passes the limit of 3% that was set beforehand, as do its trends."], "members": [{"member": "e⁻ + GaH3(PH3) → GaH2(PH3)⁺ + H + 2 e⁻ (X = H)", "ωB97M-V": 9.32, "PBE0-D3(BJ)": 9.23, "r²SCAN-D4": 9.37, "B2GP-PLYP-D3(BJ)": 9.21, "CCSD(T)": 9.37}, {"member": "e⁻ + GaMe3(PH3) → GaMe2(PH3)⁺ + CH3 + 2 e⁻ (X = Me)", "ωB97M-V": 8.44, "PBE0-D3(BJ)": 8.32, "r²SCAN-D4": 8.25, "B2GP-PLYP-D3(BJ)": 8.35, "CCSD(T)": 8.5}, {"member": "e⁻ + GaCl3(PH3) → GaCl2(PH3)⁺ + Cl + 2 e⁻ (X = Cl)", "ωB97M-V": 11.06, "PBE0-D3(BJ)": 11.0, "r²SCAN-D4": 11.08, "B2GP-PLYP-D3(BJ)": 11.01, "CCSD(T)": 11.06}], "agreement": {"margin": 0.05, "all methods": {"on_each_member's_sign": {"agree": 3, "disagree": 0}, "on_each_pair's_order": {"agree": 3, "disagree": 0}}, "PBE0-D3(BJ) against ωB97M-V": {"on_each_member's_sign": {"agree": 3, "disagree": 0}, "on_each_pair's_order": {"agree": 3, "disagree": 0}, "mean_difference": -0.09, "mean_absolute_difference_as_percent_of_the_mean_size": 0.9, "mean_absolute_difference_in_changes_between_members_as_percent_of_their_mean_size": 2.3}, "r²SCAN-D4 against ωB97M-V": {"on_each_member's_sign": {"agree": 3, "disagree": 0}, "on_each_pair's_order": {"agree": 3, "disagree": 0}, "mean_difference": -0.04, "mean_absolute_difference_as_percent_of_the_mean_size": 0.9, "mean_absolute_difference_in_changes_between_members_as_percent_of_their_mean_size": 9.2}, "B2GP-PLYP-D3(BJ) against ωB97M-V": {"on_each_member's_sign": {"agree": 3, "disagree": 0}, "on_each_pair's_order": {"agree": 3, "disagree": 0}, "mean_difference": -0.0833, "mean_absolute_difference_as_percent_of_the_mean_size": 0.9, "mean_absolute_difference_in_changes_between_members_as_percent_of_their_mean_size": 2.3}, "CCSD(T) against ωB97M-V": {"on_each_member's_sign": {"agree": 3, "disagree": 0}, "on_each_pair's_order": {"agree": 3, "disagree": 0}, "mean_difference": 0.0367, "mean_absolute_difference_as_percent_of_the_mean_size": 0.4, "mean_absolute_difference_in_changes_between_members_as_percent_of_their_mean_size": 2.3}}}, {"quantity": "the threshold at 0 K of dissociative attachment, with the electron on what remains, in eV"}]}